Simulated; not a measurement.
{"formula": "K2MoAs2O9", "space_group": "P2_1/c", "property": "band gap", "method": {"name": "HSE06, without phonons or spin–orbit coupling, but for the values that name the coupling", "program": "dft"}, "notes": ["Coordinates of k are in the reciprocal axes of the conventional cell."], "structure": {"cell": {"a": 7.458, "b": 13.931, "c": 9.537, "beta": 115.95}, "sites": [["K", "4e", 0.0356, 0.0902, 0.355], ["K", "4e", 0.3367, 0.5468, 0.6262], ["Mo", "4e", 0.4287, 0.216, 0.1724], ["As", "4e", 0.1342, 0.1594, 0.8087], ["As", "4e", 0.2809, 0.6659, 0.9649], ["O", "4e", 0.0692, 0.0557, 0.8542], ["O", "4e", 0.0718, 0.727, 0.8228], ["O", "4e", 0.2075, 0.2378, 0.9627], ["O", "4e", 0.2131, 0.5635, 0.0096], ["O", "4e", 0.295, 0.1569, 0.7295], ["O", "4e", 0.3053, 0.1404, 0.2422], ["O", "4e", 0.3504, 0.7457, 0.1165], ["O", "4e", 0.4476, 0.636, 0.3908], ["O", "4e", 0.4424, 0.6614, 0.8863]], "relaxed_in": "r²SCAN", "starting_structure": "a measured one from the Crystallography Open Database"}, "values": {"band_gap_eV": 4.31, "gap_type": "direct", "valence_top_at": "zone-boundary point k = (0.5, 0, 0)", "conduction_bottom_at": "zone-boundary point k = (0.5, 0, 0)", "least_direct_gap_eV": 4.31, "band_gap_with_spin_orbit_eV": 4.31}, "ground_state": {"method": "r²SCAN", "program": "dft", "energy_above_hull_meV_per_atom": 0, "band_gap_eV": 3.1, "magnetic_order": "none"}, "notes_on_the_results": {"notes": ["The valence bands are as high at Γ, to within 0.01 eV.", "Spin–orbit coupling doesn't change the gap in r²SCAN on this structure, and so is taken not to change HSE06's."], "on_the_method": {"known_error": "In our tests on 35 oxides of early transition metals to which it gave over 4 eV, HSE06's gap was always wider than the measured one, mostly an edge of absorption, by 1.0 eV on average."}}, "run_times": {"this_property": ["HSE06 single point with band energies (56 atoms, 8 k-points, bands at 4 k-points): 1.7 min on 32 vCPUs (Intel Xeon).", "r²SCAN+SOC single point with band energies (56 atoms, 12 k-points, with a search for the band edges over many further k-points): 60 s on 16 vCPUs (Intel Xeon).", "Together these used 71 vCPU-minutes.", "Of these, the runs added for a study of the band edges with spin–orbit coupling (methods run: r²SCAN+SOC) used 16 vCPU-minutes.", "A calculation may also rest on runs that weren't added for it."]}}